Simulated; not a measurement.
{"formula": "Cs2Sc2TiS6", "space_group": "C2/m", "property": "refractive index and optical absorption", "method": {"name": "r²SCAN+rVV10 by independent particles, moved to HSE06's gap, without excitons, local fields, phonons or spin–orbit coupling", "program": "dft", "known_error": "In our tests on 54 crystals with direct gaps over 1.2 eV, it missed the refractive index measured below the gap by 3% on average, while Abbe numbers were about a quarter too high, and absorption near the edge was often only half the measured."}, "notes": ["The onsets share the error of HSE06's gap. In our tests on 150 semiconductors to which it gave 1 to 4 eV, HSE06 missed the measured gap by 0.3 eV on average, and was up to about 1 eV too narrow in ionic ones.", "The remaining notes are on the crystal's structure and ground state.", "The gap in r²SCAN+rVV10 is typically 20 to 30% too narrow, by our tests."], "values": {"refractive_index_at_long_wavelengths": 2.43, "electronic_permittivity": 5.92, "refractive_index_at_589_nm": 2.77, "refractive_index_at_589_nm_by_polarisation": {"perpendicular to the ab plane": 2.45, "along a": 2.91, "along b": 2.93}, "birefringence_at_long_wavelengths": 0.236, "birefringence_at_589_nm": 0.481, "abbe_number": null, "onset_of_direct_absorption_at_1_per_μm_eV": 2.34, "onset_above_band_gap_eV": 0.37, "onset_of_direct_absorption_at_10_per_μm_eV": 2.43, "direct_absorption_at_589_nm_per_μm": 0, "efficiency_of_an_ideal_solar_cell_0.5_μm_thick_by_direct_absorption_percent": 13.0}, "structure": {"cell": {"a": 6.401, "b": 11.062, "c": 8.405, "beta": 105.38}, "sites": [["Cs", "4g", 0, 0.1683, 0], ["Sc", "4h", 0, 0.3328, 0.5], ["Ti", "2c", 0, 0, 0.5], ["S", "4i", 0.261, 0, 0.3301], ["S", "8j", 0.2201, 0.1584, 0.6715]], "relaxed_in": "r²SCAN+rVV10", "starting_structure": "a calculated one from the Alexandria database"}, "ground_state": {"method": "r²SCAN+rVV10", "program": "dft", "energy_above_hull_meV_per_atom": 29, "magnetic_order": "none"}, "notes_on_the_results": {"notes": ["Every transition is moved up by 0.79 eV, which makes the least direct gap 2.29 eV, as in HSE06. The band gap in HSE06 is 1.97 eV, and without phonons nothing is absorbed between the two.", "The transition across r²SCAN+rVV10's least direct gap, at Γ, is weak: its Kane energy 2|p|²/m is 0.26 eV, as a mean over polarisations. That is summed over the 2 transitions within about 0.03 eV of the lowest. The first transition at that point whose mean Kane energy is 1 eV or more lies 0.11 eV higher.", "Some polarisation reaches 1 per μm at 2.31 eV, and at 2.70 eV all of them do, a spread of 0.39 eV. The first polarisation lies along b and the last perpendicular to the ab plane, 90° apart.", "Up to 9 eV, the mean ε₂, smoothed by 0.1 eV, has peaks of 5.2 at 3.3 eV, 5.4 at 4.2 eV and 7.3 at 6.0 eV.", "The mean index rises by 0.2798 from 656 to 486 nm, for an Abbe number of 6.3, which doesn't count, since the crystal absorbs at or near those wavelengths.", "Sunlight (AM1.5G) offers 15.3 mA/cm² above the band gap of 1.97 eV, of which a film 500 nm thick on a mirror, with no reflection at its front, absorbs 8.5 by direct transitions. With only the radiative loss of a perfect absorber with that gap, a film's efficiency would be 13.0%. With so indirect a gap a real film also absorbs with a phonon's help, as silicon does, and could be far more efficient."]}, "run_times": {"this_property": ["HSE06 single point with band energies (11 atoms, 63 k-points, bands at 7 k-points): 25 s on 16 vCPUs (Intel Xeon).", "r²SCAN+rVV10 single point with independent-particle optics (11 atoms, 63 k-points, 112 bands, k·p interpolation between the k-points): 54 s on 4 vCPUs (Intel Xeon).", "r²SCAN+rVV10 single point with independent-particle optics (11 atoms, 63 k-points, 1 k-point for the optics, 33 empty bands): 36 s on 4 vCPUs (Intel Xeon).", "Together these used 13 vCPU-minutes."]}}